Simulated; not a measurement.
{"formula": "Tl2Cu2ZrS4", "space_group": "C2/m", "property": "refractive index and optical absorption", "method": {"name": "r²SCAN by independent particles, moved to HSE06's gap, without excitons, local fields, phonons or spin–orbit coupling", "program": "dft", "known_error": "In our tests on 54 crystals with direct gaps over 1.2 eV, it missed the refractive index measured below the gap by 3% on average, while Abbe numbers were about a quarter too high, and absorption near the edge was often only half the measured."}, "notes": ["The onsets share the error of HSE06's gap. In our tests on nine compounds of Cu with an early transition metal, HSE06 was usually too wide, by 0.3 eV on average, and in two such oxides of Ag it was within 0.25.", "The remaining notes are on the crystal's structure and ground state.", "r²SCAN puts Cu's and Ag's filled d levels too high, so such a compound's gap is typically 0.6 to 1.1 eV too narrow, and can close."], "caution": "Some of these results are doubtful; see the notes after them.", "values": {"refractive_index_at_long_wavelengths": 3.06, "electronic_permittivity": 9.39, "refractive_index_at_589_nm": 3.56, "refractive_index_at_589_nm_by_polarisation": {"at 7° from c": 3.29, "along b": 3.43, "nearly perpendicular to the bc plane": 3.91}, "birefringence_at_long_wavelengths": 0.284, "birefringence_at_589_nm": 0.622, "abbe_number": null, "onset_of_direct_absorption_at_1_per_μm_eV": 1.15, "onset_above_band_gap_eV": 0.09, "onset_of_direct_absorption_at_10_per_μm_eV": 2.46, "direct_absorption_at_589_nm_per_μm": 3.3, "efficiency_of_an_ideal_solar_cell_0.5_μm_thick_by_direct_absorption_percent": 26.6}, "structure": {"cell": {"a": 13.857, "b": 3.781, "c": 7.697, "beta": 108.62}, "sites": [["Tl", "4i", 0.1405, 0, 0.5709], ["Cu", "4i", 0.3203, 0, 0.0151], ["Zr", "2a", 0, 0, 0], ["S", "4i", 0.195, 0, 0.1719], ["S", "4i", 0.4817, 0, 0.2199]], "relaxed_in": "r²SCAN", "starting_structure": "a calculated one from the Alexandria database"}, "ground_state": {"method": "r²SCAN", "program": "dft", "energy_above_hull_meV_per_atom": 3, "magnetic_order": "none"}, "notes_on_the_results": {"notes": ["Every transition is moved up by 0.62 eV, which makes the least direct gap 1.06 eV, as in HSE06. That is also its band gap.", "The transition across r²SCAN's least direct gap, at Γ, is weak: its Kane energy 2|p|²/m is 0.13 eV, as a mean over polarisations. The first transition at that point whose mean Kane energy is 1 eV or more lies 1.72 eV higher.", "Some polarisation reaches 1 per μm at 1.07 eV, and each has done so by 1.66 eV. But they don't all reach it at once until 1.81 eV.", "Up to 8 eV, the mean ε₂, smoothed by 0.1 eV, has peaks of 11 at 2.8 eV and 10 at 5.7 eV.", "Light of 589 nm lies above the direct gap, so the index there is the real part of a complex one, which we haven't tested and which can change fast with the wavelength. The mean index rises by 1.0635 from 656 to 486 nm, for an Abbe number of 2.4, which doesn't count, since the crystal absorbs at or near those wavelengths.", "Sunlight (AM1.5G) offers 45.4 mA/cm² above the band gap of 1.06 eV, of which a film 500 nm thick on a mirror, with no reflection at its front, absorbs 38.1. With only the radiative loss of a perfect absorber with that gap, a film's efficiency would be 26.6%. That is as uncertain as the absorption near the edge.", "The shift exceeds the gap that it corrects, so the strength of the absorption near the edge is uncertain. If p, d or f levels of Tl form a band edge, spin–orbit coupling mixes them, which can brighten a weak or forbidden transition, though not one that parity forbids, and can shrink the spread between polarisations."]}, "run_times": {"this_property": ["HSE06 single point with band energies (9 atoms, 80 k-points, bands at 4 k-points): 18 s on 16 vCPUs (Intel Xeon).", "r²SCAN single point with independent-particle optics (9 atoms, 200 k-points, 100-point k-mesh for the optics, 92 bands, k·p interpolation between the k-points): 69 s on 4 vCPUs (Intel Xeon).", "r²SCAN single point with independent-particle optics (9 atoms, 200 k-points, 1 k-point for the optics, 17 empty bands): 31 s on 4 vCPUs (Intel Xeon).", "Together these used 11 vCPU-minutes."]}}